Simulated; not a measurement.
{"formula": "Cs4Pa3US12", "space_group": "Im-3m", "property": "band gap", "method": {"name": "HSE06, without phonons or spin–orbit coupling", "program": "dft", "known_error": "We have no test on such magnets, and in our tests on four magnetic dioxides of actinides HSE06 missed the measured gap by 0.3 eV on average."}, "notes": ["Spin–orbit coupling, which is left out, splits a partly filled f shell, and may change this gap markedly.", "The remaining notes are on the crystal's structure and ground state.", "Few compounds of Pa have been made, so a missing competing phase is likelier than usual.", "A partly filled 5f shell has several states in r²SCAN, and a calculation can end in one that is up to 0.1 eV per atom above the lowest, with another gap and another ranking of the magnetic orders.", "The ground state's moments on uranium are the spins alone, without the orbital moments that spin–orbit coupling brings. The real moments on uranium, and their order, may be quite different, or they may vanish.", "r²SCAN puts the filled 5f levels of uranium too high and the empty ones too low, so the real gap may be much wider than r²SCAN's.", "r²SCAN+rVV10 can choose the wrong magnetic order, or give one to a crystal that really has none."], "caution": "The crystal's structure or ground state is in some doubt; see the notes after the results.", "structure": {"cell": {"a": 10.511}, "sites": [["Cs", "8c", 0.25, 0.25, 0.25], ["Pa", "6b", 0, 0.5, 0.5], ["U", "2a", 0, 0, 0], ["S", "12d", 0.25, 0, 0.5], ["S", "12e", 0.2491, 0, 0]], "relaxed_in": "r²SCAN+rVV10", "starting_structure": "a calculated one from the Alexandria database"}, "values": {"band_gap_eV": 1.75, "gap_type": null, "least_direct_gap_eV": null, "band_gap_with_spin_orbit_eV": null}, "ground_state": {"method": "r²SCAN+rVV10", "program": "dft", "energy_above_hull_meV_per_atom": 0, "band_gap_eV": 1.11, "band_gap_with_spin_orbit_eV": 0.92, "magnetic_order": "antiferromagnetic"}, "notes_on_the_results": {"notes": ["Whether the gap is direct is left open, since the calculated cell, of 40 atoms, is nearly 8 copies of a smaller one, whose bands it folds together.", "HSE06 with spin–orbit coupling isn't set up here for magnets. The change that the coupling makes in r²SCAN+rVV10 would leave a gap of 1.56 eV, but what it does to this partly filled shell there needn't hold in HSE06.", "The remaining notes are on the crystal's structure and ground state.", "The ground state's band edges weren't searched for again with spin–orbit coupling, so its gap with that may be too wide."]}, "run_times": {"this_property": ["HSE06 single point with band energies, 2 runs (40 atoms, 4 k-points, bands at 5 k-points, spin-polarised): 15 to 17 min each on 32 vCPUs (Intel Xeon).", "PBEsol+U single point, 2 runs (40 atoms, 3 k-points, spin-polarised): 97 s to 12 min each on 4 vCPUs (Intel Xeon).", "PBEsol+U search for the lowest filling of the orbitals (40 atoms, 3 k-points, spin-polarised, light settings): 19 min on 4 vCPUs (Intel Xeon).", "Together these used 19 vCPU-hours."]}}